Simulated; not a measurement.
{"material": "I4₁/amd Mo₂N(001) on P4/mcc TaTe₄(100)", "family": "joints between two conductors", "design": {"substrate": "TaTe4", "film": "Mo2N", "fit": 1}, "method": "One abrupt interface between two stoichiometric slabs in vacuum, at 0 K, with the film strained to the substrate. Indices are on the axes of each space group's standard setting. Each crystal was relaxed beforehand in r²SCAN+rVV10 in VASP. The learned potential PET-MAD ranked its faces and endings, and with D3 chose the arrangement, and but for magnetic metals and some other magnets set the film's thinning and inner displacements and each slab's far face, which DFT holds as they are. r²SCAN+rVV10 in our DFT code (PAW, 480 eV, dipole correction) relaxed up to 6 Å on each side of the interface, and the same atoms of each slab alone, for up to three pairs of endings. The values are those of the pair with the highest work of separation less the cost of its two cuts, which is the potential's less what the bare slabs gain in DFT.", "check_against_measurements": {"summary": "The works were compared with published values for 30 pairs. The 6 pairs of solid elements, whose values rest on estimated surface energies, were 0.27 J/m² off (root mean square), but the 24 of a metal on a carbide, nitride or boride, mostly measured as liquid drops and then raised by 28% (the median by which the solid metals' calculated surface energies exceed their liquids' measured surface tensions), were 1.3 J/m² too high on average, and their differences hardly beat predicting none (1.15 against 1.26 J/m²). The work functions of 41 faces, nearly all of elements, were 0.31 eV off, and 0.11 eV too low on average. Works between other compounds, and the distance, are unchecked. About a fifth of the library was added after this comparison: most of its magnets, ordered alloys and semimetals, every crystal of over 24 atoms, and those with Pr, Nd or a noble gas.", "properties": {"work of separation": {"bar": "missed, with an error in a change of 1.18 J/m², against a bar of 0.45 and 1.44 for predicting no change", "least_change_taken_as_resolved": "1.45 J/m²"}, "contact potential": {"bar": "missed, with an error in a change of 0.41 eV, against a bar of 0.30 and 0.82 for predicting no change", "least_change_taken_as_resolved": "0.45 eV"}}}, "warnings": ["Nothing tests how far the two crystals would react in time, or whether this interface could be grown. Other faces, endings or oxygen contents can give very different values."], "caution": "Some of these results are doubtful; see the notes after them.", "substrate": {"formula": "TaTe4", "space_group": "P4/mcc", "lattice_lengths_A": [6.552, 6.552, 6.866], "face": "(100)", "cells_in_the_ending": 1, "outer_planes_before_relaxing": "Te₂, Te₂ at 1.2 Å, Ta₂ at 2.1 Å", "on_the_relaxed_bare_face": "each element's outermost atom lies at a depth of 0.0 Å for Te and 2.2 Å for Ta", "bare_work_function_eV": 4.86}, "film": {"formula": "Mo2N", "space_group": "I4_1/amd", "lattice_lengths_A": [4.255, 4.255, 7.913], "face": "(001)", "cells_in_the_ending": 1, "outer_planes_before_relaxing": "Mo₂N, Mo₂N at 2.1 Å", "on_the_relaxed_bare_face": "each element's outermost atom lies at a depth of 0.0 Å for N and 0.3 Å for Mo", "note": "The lattice lengths are the unstrained crystal's, and the bare levels the strained film's.", "bare_work_function_eV": 3.64}, "fit": "5 cells of Mo₂N(001) on 2 of TaTe₄(100), with [2-10] along [011], in 90.0 Å² and 130 atoms; the film is strained by +2.0% and −2.6% in the plane and +1.1% along its normal", "values": {"work_of_separation_J_per_m2": 1.56, "shortest_distance_across_A": 2.75, "contact_potential_eV": -1.22}, "standard_errors": {}, "definitions": {"work_of_separation_J_per_m2": "The energy to part the interface into two relaxed slabs, with the film still strained.", "shortest_distance_across_A": "The shortest distance between an atom of the substrate and one of the film.", "contact_potential_eV": "The film's work function less the substrate's, on the bare faces that join."}, "search": ["the learned potential PET-MAD, with D3's dispersion, relaxed 32 placings, and has a work of separation of 1.59 J/m² for this one", "TaTe₄ ends, before relaxing and in one cell of its face, in Te₂, Te₂ at 1.2 Å, Ta₂ at 2.1 Å", "Mo₂N ends, before relaxing and in one cell of its face, in Mo₂N, Mo₂N at 2.1 Å"], "other_endings": [], "bonding": "shortest distance across 2.75 Å (Mo–Te, the film's atom first); contacts within 1.17 times their covalent radii and 0.7 Å of both atoms' shortest: Mo–Te 14.5 per nm² at 2.75–3.09 Å", "structure": {"cell_A": [[6.552, 6.866, 0.0], [-6.552, 6.866, 0.0], [0.0, 0.0, 38.4]], "symbols": "Te Te Te Te Ta Ta Te Te Te Te Te Te Te Te Ta Ta Te Te Te Te Te Te Te Te Ta Ta Te Te Te Te Te Te Te Te Ta Ta Te Te Te Te Mo N Mo Mo N Mo Mo N Mo Mo N Mo Mo N Mo Mo N Mo Mo N Mo Mo N Mo Mo N Mo Mo N Mo Mo N Mo Mo N Mo Mo N Mo Mo N Mo Mo N Mo Mo N Mo Mo N Mo Mo N Mo Mo N Mo Mo N Mo Mo N Mo Mo N Mo Mo N Mo Mo N Mo Mo N Mo Mo N Mo Mo N Mo Mo N Mo Mo N Mo Mo N Mo", "substrate_atoms": 40, "positions_from_the_learned_potential_A": [[-0.63, 6.87, 7.36], [0.63, 3.44, 7.36], [-4.47, 6.87, 8.47], [-2.09, 10.3, 8.47], [-0.0, 5.16, 9.56], [-0.0, 1.72, 9.56], [-2.15, 6.87, 10.44], [2.15, 3.44, 10.43], [-5.53, 6.87, 11.66], [-1.03, 10.3, 11.66], [-1.06, 6.89, 13.78], [1.0, 3.48, 13.69], [-4.49, 6.93, 15.19], [-2.18, 10.36, 15.34], [-0.2, 4.98, 15.82], [-0.04, 1.9, 15.77], [-2.09, 6.65, 17.04], [1.95, 3.47, 17.16], [0.32, 12.65, 18.85], [-0.77, 8.85, 18.88], [5.92, 6.87, 7.36], [0.63, 10.3, 7.36], [2.08, 6.87, 8.47], [-2.09, 3.44, 8.47], [-0.0, 12.02, 9.56], [-0.0, 8.59, 9.56], [4.4, 6.87, 10.44], [2.15, 10.31, 10.43], [1.02, 6.87, 11.66], [-1.03, 3.44, 11.66], [5.61, 6.83, 13.73], [0.86, 10.22, 13.83], [1.81, 6.82, 15.27], [-2.23, 3.37, 14.83], [0.07, 12.04, 15.88], [-0.19, 8.56, 16.0], [4.66, 6.93, 16.59], [1.93, 10.2, 16.94], [2.87, 7.27, 19.03], [-0.92, 3.42, 18.11], [1.65, 10.06, 30.74], [-4.24, 5.24, 31.04], [2.92, 7.14, 30.68], [-0.32, 10.68, 28.99], [1.61, 9.91, 28.74], [0.98, 7.89, 28.86], [0.32, 12.68, 26.81], [-0.36, 10.59, 26.88], [1.66, 10.05, 26.65], [-4.26, 5.16, 24.97], [0.38, 12.89, 24.76], [3.64, 9.44, 24.82], [1.69, 10.09, 22.82], [-4.19, 5.32, 22.9], [2.97, 7.3, 22.67], [-0.27, 10.77, 20.87], [1.71, 10.04, 20.75], [0.94, 7.88, 20.87], [-0.98, 1.82, 30.74], [-0.3, 3.86, 31.04], [0.3, 12.63, 30.68], [3.61, 9.31, 28.99], [-1.01, 1.67, 28.74], [4.91, 6.52, 28.86], [-2.3, 4.44, 26.81], [3.58, 9.22, 26.88], [-0.96, 1.81, 26.65], [-0.33, 3.8, 24.99], [-2.24, 4.65, 24.75], [1.02, 1.2, 24.81], [-0.93, 1.88, 22.81], [-0.27, 3.97, 22.94], [0.37, 12.84, 22.67], [3.63, 9.26, 20.9], [-0.95, 1.69, 20.73], [4.88, 6.44, 20.82], [0.34, 5.94, 30.74], [1.01, 7.98, 31.04], [1.61, 3.02, 30.68], [-1.63, 6.56, 28.99], [0.3, 5.79, 28.74], [-0.33, 3.77, 28.86], [-0.99, 8.56, 26.81], [-1.67, 6.47, 26.88], [0.35, 5.93, 26.65], [0.98, 7.92, 24.97], [-0.94, 8.77, 24.76], [2.33, 5.29, 24.82], [0.33, 5.98, 22.75], [1.01, 8.07, 22.89], [1.62, 3.13, 22.6], [-1.59, 6.7, 20.84], [0.3, 5.83, 20.63], [-0.39, 3.77, 20.86], [4.27, 4.56, 30.74], [4.94, 6.61, 31.04], [-1.01, 8.51, 30.68], [2.3, 5.19, 28.99], [-2.32, 11.28, 28.74], [-2.95, 9.26, 28.86], [2.94, 7.19, 26.81], [2.27, 5.1, 26.88], [4.28, 4.55, 26.65], [4.91, 6.54, 24.96], [3.0, 7.39, 24.75], [-0.29, 10.8, 24.82], [4.31, 4.6, 22.74], [4.97, 6.7, 22.85], [-0.99, 8.65, 22.66], [2.31, 5.35, 20.92], [4.18, 4.44, 20.65], [-2.86, 9.23, 20.83], [-3.6, 7.31, 30.74], [-2.93, 9.36, 31.04], [-2.32, 4.39, 30.68], [0.99, 1.07, 28.99], [-3.63, 7.16, 28.74], [-4.26, 5.15, 28.86], [1.63, 3.07, 26.81], [-5.6, 7.84, 26.88], [-3.58, 7.3, 26.65], [-2.96, 9.28, 24.96], [1.69, 3.27, 24.73], [-1.61, 6.67, 24.81], [-3.57, 7.34, 22.72], [-2.93, 9.44, 22.86], [-2.26, 4.57, 22.63], [-5.57, 7.89, 20.86], [-3.58, 7.26, 20.56], [-4.32, 5.28, 20.88]], "relaxed_positions_A": [[-0.63, 6.87, 7.36], [0.63, 3.44, 7.36], [-4.47, 6.87, 8.47], [-2.09, 10.3, 8.47], [-0.0, 5.16, 9.56], [-0.0, 1.72, 9.56], [-2.15, 6.87, 10.44], [2.15, 3.44, 10.43], [-5.53, 6.87, 11.66], [-1.03, 10.3, 11.66], [-0.94, 6.88, 13.9], [0.94, 3.46, 13.74], [-4.61, 6.91, 15.26], [-2.26, 10.35, 15.29], [-0.16, 4.87, 15.93], [-0.07, 1.95, 15.88], [-2.06, 6.74, 16.93], [1.98, 3.44, 17.17], [0.36, 12.75, 19.01], [-0.79, 8.91, 19.01], [5.92, 6.87, 7.36], [0.63, 10.3, 7.36], [2.08, 6.87, 8.47], [-2.09, 3.44, 8.47], [-0.0, 12.02, 9.56], [-0.0, 8.59, 9.56], [4.4, 6.87, 10.44], [2.15, 10.31, 10.43], [1.02, 6.87, 11.66], [-1.03, 3.44, 11.66], [5.64, 6.85, 13.81], [0.87, 10.26, 13.84], [1.76, 6.84, 15.34], [-2.28, 3.38, 14.94], [-0.01, 11.92, 15.94], [-0.16, 8.76, 16.05], [4.6, 6.88, 16.66], [1.98, 10.28, 17.0], [2.88, 7.34, 19.18], [-0.89, 3.45, 18.3], [1.64, 10.09, 30.96], [-4.25, 5.27, 31.26], [2.91, 7.17, 30.89], [-0.33, 10.72, 29.21], [1.6, 9.94, 28.95], [0.97, 7.93, 29.07], [0.31, 12.72, 27.02], [-0.37, 10.63, 27.09], [1.65, 10.08, 26.87], [-4.26, 5.21, 25.2], [0.34, 12.83, 24.93], [3.61, 9.43, 25.01], [1.64, 10.09, 23.02], [-4.23, 5.26, 23.12], [2.98, 7.41, 22.84], [-0.27, 10.8, 21.05], [1.7, 10.09, 20.98], [0.94, 7.91, 21.03], [-0.99, 1.85, 30.96], [-0.31, 3.9, 31.26], [0.29, 12.67, 30.89], [3.6, 9.34, 29.21], [-1.02, 1.7, 28.95], [4.9, 6.55, 29.07], [-2.31, 4.48, 27.02], [3.57, 9.25, 27.09], [-0.97, 1.84, 26.87], [-0.33, 3.85, 25.19], [-2.28, 4.59, 24.9], [0.99, 1.17, 25.0], [-0.96, 1.87, 23.08], [-0.31, 3.93, 23.12], [0.39, 12.94, 22.83], [3.61, 9.32, 21.14], [-0.96, 1.81, 21.03], [4.87, 6.45, 20.99], [0.32, 5.97, 30.96], [1.0, 8.02, 31.26], [1.6, 3.05, 30.89], [-1.64, 6.6, 29.21], [0.29, 5.82, 28.95], [-0.34, 3.81, 29.07], [-1.0, 8.6, 27.02], [-1.68, 6.51, 27.09], [0.34, 5.96, 26.87], [0.98, 8.0, 25.17], [-0.99, 8.7, 24.93], [2.31, 5.27, 25.01], [0.3, 5.96, 22.91], [0.97, 8.02, 23.08], [1.63, 3.2, 22.76], [-1.6, 6.76, 21.07], [0.29, 5.89, 20.8], [-0.34, 3.92, 21.01], [4.26, 4.6, 30.96], [4.93, 6.64, 31.26], [-1.02, 8.55, 30.89], [2.29, 5.23, 29.21], [-2.33, 11.32, 28.95], [-2.96, 9.3, 29.07], [2.93, 7.22, 27.02], [2.25, 5.13, 27.09], [4.27, 4.59, 26.87], [4.92, 6.63, 25.16], [2.95, 7.33, 24.93], [-0.33, 10.78, 25.02], [4.3, 4.6, 22.9], [4.94, 6.67, 23.04], [-1.01, 8.69, 22.82], [2.32, 5.39, 21.15], [4.18, 4.48, 20.79], [-2.87, 9.34, 21.02], [-3.61, 7.35, 30.96], [-2.94, 9.39, 31.26], [-2.33, 4.43, 30.89], [0.98, 1.11, 29.21], [-3.64, 7.2, 28.95], [-4.27, 5.18, 29.07], [1.62, 3.11, 27.02], [-5.61, 7.88, 27.09], [-3.59, 7.34, 26.87], [-2.96, 9.36, 25.18], [1.65, 3.22, 24.9], [-1.64, 6.64, 25.0], [-3.6, 7.29, 22.92], [-2.97, 9.42, 23.06], [-2.25, 4.64, 22.76], [-5.59, 7.99, 21.11], [-3.58, 7.35, 20.8], [-4.31, 5.38, 21.06]], "largest_force_eV_per_A": 0.058}, "notes_on_the_results": {"warnings": ["The joined cell has rearranged, moving an atom of Te in TaTe₄ by 2.3 Å, and another search could end elsewhere.", "The crystals have begun to react or mix, and the values include that. These atoms have lost at least half of their shortest bonds to their own crystal, and are bonded to the other: 1 Te of TaTe₄ (from Ta to Mo)."]}, "run_times": ["structure search with the learned potential PET-MAD and D3 (130 atoms): 269 s on 16 vCPUs (AMD EPYC).", "r²SCAN+rVV10 relaxation of a slab in our DFT code, 3 runs (40 to 130 atoms): 34 to 766 s each on 16 vCPUs (AMD EPYC).", "r²SCAN+rVV10 single point of a slab in our DFT code, 3 runs (40 to 130 atoms): 30 to 341 s each on 16 vCPUs (AMD EPYC)."]}